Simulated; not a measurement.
{"formula": "Zr3Pd2PtZn3", "space_group": "P-62m", "property": "optical response and colour of a metal", "method": {"name": "r²SCAN", "program": "dft", "known_error": "In our tests on 21 metals, its reflectance near 633 nm missed the measured one by 4 percentage points in the median, but by 19 to 28 in copper, TiN and AuAl₂, and in an earlier test by 38 in VN."}, "notes": ["The spectrum is that of independent particles, without local fields or spin–orbit coupling. The free electrons' damping isn't calculated, but taken as 0.1 eV. The transitions between bands are smeared by 0.1 eV, and their lifetimes, which would smooth peaks and dips, are left out.", "A reflectance is a flat surface's at normal incidence, and the colour is that of its mirror reflection in daylight. They and ε are means over polarisations. The film is free-standing and has that mean ε, and the sunlight is AM1.5G. The sphere is far smaller than the wavelength, and a value for a range is a mean over photon energy.", "The lowest plasmon is taken as the first energy at which ε₁ rises through zero with an ε₂ under 2, or under 5 if that zero is sharp. The strongest peak of energy loss can lie far higher. Over 8 eV ε₁ often grazes zero, so the plasmon can be many eV wide, and another zero could have counted. Its energy hasn't been tested against measurement."], "structure": {"cell": {"a": 7.155, "c": 3.514}, "sites": [["Zr", "3f", 0.3944, 0, 0], ["Pd", "2d", "1/3", "2/3", 0.5], ["Pt", "1a", 0, 0, 0], ["Zn", "3g", 0.7314, 0, 0.5]], "relaxed_in": "r²SCAN", "starting_structure": "a calculated one from the Open Quantum Materials Database"}, "values": {"unscreened_plasma_energy_of_free_electrons_eV": 3.47, "least_unscreened_plasma_energy_over_polarisations_eV": 2.85, "polarisation_of_plasmon_and_onset": "along c", "lowest_plasmon_eV": 13.05, "interband_onset_eV": null, "reflectance_percent": {"450 nm": 50, "550 nm": 57, "633 nm": 58, "650 nm": 58}, "permittivity_at_633_nm": {"ε1": 0.26, "ε2": 27}, "interband_ε2": {"0.5 eV": 118, "0.75 eV": 45, "1 eV": 30, "1.25 eV": 17, "1.5 eV": 16, "2 eV": 25, "3 eV": 13, "5 eV": 9.0}, "colour_CIELAB": {"L*": 80, "a*": -3, "b*": 6, "C*": 6}, "sunlight_absorbed_by_an_opaque_piece_percent": 42, "daylight_through_a_10_nm_film_percent": 20, "width_of_hyperbolic_range_eV": 0.0, "absorption_of_a_small_sphere_in_water_um2_per_um3": {"400 to 700 nm": 15, "700 to 1350 nm": 5.9}, "mean_interband_ε2_from_800_to_2500_nm": 39}, "ground_state": {"method": "r²SCAN", "program": "dft", "energy_above_hull_meV_per_atom": 35, "magnetic_order": "none"}, "notes_on_the_results": {"notes": ["The free electrons' plasma energy is 3.47 eV (2.8 across c and 4.5 along c). The plasmon is given for light polarised along c, where the crystal conducts best. That polarisation's ε₁ first rises through zero at 1.58 eV, but with an ε₂ of 19 that is too damped to count as a plasmon. The lowest zero that is sharp, or has little loss, is the plasmon at 13.05 eV.", "Up to 8 eV, the mean ε₂ of the transitions between bands has a local peak of 28 at 1.9 eV. For light polarised along c, the ε₂ of the transitions between bands is already over 1 at 0.3 eV, the lowest energy that is looked at, so no onset is given. A clear window, in which it stays under 1 just above the plasmon, is looked for only where the plasmon lies under 5 eV.", "At 633 nm, by axis, ε is 0.94 + 30i across c and −1.1 + 20i along c. Depending on the polarisation, it reflects 59% across c and 55% along c, a contrast of 4 points.", "Between 0.5 and 5 eV, a small sphere of it in water absorbs with its most prominent peak at 1.36 eV, where its cross-section for each volume is 8.1 μm² per μm³ and ε is 2.0 + 15i for the polarisation that absorbs most. By 5 eV that cross-section has risen further, to 52. The sphere's plasmon needs ε₁ near −3.5 and a small ε₂.", "From 4.48 eV to 5.25 eV, ε₁ is negative for one polarisation and positive for another, and that is the widest of several such stretches. But to count as hyperbolic it has to be larger in size than ε₂ in both, and no such range is 0.05 eV wide. Within that stretch it comes nearest at 4.72 eV, where ε is 0.82 + 8.8i across c and −1.4 + 9.2i along c."]}, "run_times": {"this_property": ["r²SCAN single point with independent-particle optics (9 atoms, 432 k-points, 143 bands, k·p interpolation between the k-points): 83 s on 4 vCPUs (AMD EPYC)."]}}